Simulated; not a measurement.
{"property": "adsorption energy", "adsorbate": "SiMe3Cl", "adsorbate_name": "chlorotrimethylsilane", "adsorbate_formula": "C3H9ClSi", "surface": "Cu(100), with half a layer of Cl in fourfold hollows (c(2×2))", "definition": "The energy of the slab with one adsorbate, less those of the relaxed clean slab and the free adsorbate, so that a negative one means binding. It has no zero-point, thermal or spin–orbit term.", "method": "Plane-wave PAW DFT, with a dipole correction and Gaussian smearing of 0.2 eV, extrapolated to none. r²SCAN+rVV10 relaxed the slabs at a cutoff of 570 eV with a shifted 2×2 mesh, and their energies are single points with a shifted 4×4 mesh. rev-vdW-DF2 and vdW-DF2 each relaxed the lowest structure and its references again, with no search of its own (so a looser form may be lower in it) and with the slab scaled to its own lattice, at 510 eV (570 for vdW-DF2). The free adsorbate is in a box, at Γ with 0.01 eV of smearing, relaxed from a conformer that the learned potential OrbMol chose. The DFT code's cutoffs are the middle of a smooth edge, and its single points have its search for lower electronic states. The slab's runs have no spin.", "slab": "The slab was cut from the bulk crystal, with 4 atomic layers. The lowest 2 are held at the bulk's places. Its cell has 64 Cu and 8 Cl, and one adsorbate on one side, which is 0.99 per nm².", "search": "The learned potential PET-MAD with D3 and another learned potential proposed poses from 240 starts and 48 further moves. DFT took a few steps in 10 trials, and went on to relax 4. The search was for the whole molecule, and didn't look for its reactions, whose products may lie much lower. Starts were put in contact, so a barrier may lie between the gas and a structure here.", "known_errors": "This sort of face wasn't checked against measurements. On others r²SCAN+rVV10 mostly bound small adsorbates too strongly, with mean errors of 23% for atoms, radicals and CO on bare metals, 31% for other molecules there and 41% on bare conducting compounds. Against the RPA on its own structures, on Cu, Ru, Mo and TiN, r²SCAN+rVV10 bound molecules more strongly by 0.42 eV on average (44%, in 38 cases), and atoms and radicals by 0.45 eV (12%, in 17). rev-vdW-DF2 did so by 21% and 13%. In 70 random cases, two searches that were at least as thorough as this one differed by over 0.05 eV in five (by up to 1.2 eV, or about 50%), and in a sixth only one of them found a minimum with the molecule whole. So a lower structure is missed in a few per cent or more. In 25 cases, 1.3 to 2 times the area moved the energy by 0.02 eV on average (1%), and 0.19 at most. On ten metallic faces two more held layers moved CO's and O's energies by 0.06 eV on average (2%), and by 0.13 at most.", "adsorption_energy_eV": {"r²SCAN+rVV10": -0.37, "rev-vdW-DF2": -0.33, "vdW-DF2": -0.37}, "agreement": "The 3 functionals agree on the sign. They span 0.04 eV, or 11% of r²SCAN+rVV10's value.", "in_r²SCAN+rVV10": {"geometry": {"about": "A bond here is a distance within 0.4 Å of the sum of two covalent radii, or 0.3 Å with H.", "binding": "No atom of it is within bonding distance of the surface, and it has no ordinary hydrogen bond.", "pair_that_comes_nearest_to_a_bond_ang": {"adsorbate Cl to surface Cl": 3.6}, "height_of_its_lowest_C_over_the_outermost_Cl_ang": 2.83, "largest_move_in_the_slab_but_for_H_ang": {"Cl": 0.02}, "shortest_distance_to_its_periodic_images_ang": 6.43}, "parts_of_the_energy_eV": {"straining_the_slab": 0.0, "straining_the_adsorbate": 0.0, "between_its_periodic_images_without_the_slab": -0.01, "joining_the_two_in_those_shapes": -0.36}, "rVV10's_term_within_the_whole_eV": -0.3, "bader_charges_e": {"net_on_the_adsorbate's_atoms": 0.0}, "dipole_of_the_free_adsorbate_debye": 2.26, "work_function_clean_and_covered_eV": [5.36, 5.25], "other_relaxed_structures": [{"binding": "No atom of it is within bonding distance of the surface, and it has no ordinary hydrogen bond.", "energy_from_the_same_zero_eV": -0.34}], "structure": {"about": "In Å, from the slab's nearest atom, with z along the outward normal.", "cell_ang": [[10.07, 0.0, 0.0], [0.0, 10.07, 0.0], [0.0, 0.0, 28.0]], "adsorbate": ["Si -0.94 0.92 3.68", "C -2.47 0.27 2.85", "H -3.28 1.00 2.90", "H -2.29 0.04 1.80", "H -2.81 -0.65 3.34", "C -0.28 2.46 2.86", "H -1.01 3.27 2.91", "H 0.63 2.80 3.35", "H -0.05 2.28 1.81", "C -1.23 1.21 5.49", "H -0.32 1.54 5.99", "H -1.99 1.98 5.64", "H -1.57 0.29 5.98", "Cl 0.53 -0.55 3.51"], "nearest_atoms_of_the_slab": ["Cl 0.00 0.00 0.00", "Cl -2.53 2.53 0.02", "Cl -2.52 -2.52 0.03", "Cl 2.52 2.52 0.03", "Cl -5.04 0.01 0.03", "Cl 0.00 5.04 0.03", "Cu -1.26 1.26 -1.63", "Cu -1.26 -1.26 -1.63", "Cu 1.26 1.26 -1.63", "Cu -3.78 1.26 -1.63"]}}, "as_the_other_functionals_relaxed_it": {"rev-vdW-DF2": {"lattice_longer_by_percent": 1.3, "distance_from_its_Cl_to_Cl_ang": 3.6}, "vdW-DF2": {"lattice_longer_by_percent": 5.4, "distance_from_its_Cl_to_Cl_ang": 3.67}}, "orbital_levels_from_the_vacuum_eV": {"about": "An empty level within 1.2 eV of the vacuum is left out.", "r²SCAN+rVV10": {"free_adsorbate": {"highest_filled": -7.3}}}, "runs_below": "They are those on the slab with its adsorbate, and any that ran out of memory. The references' had like inputs, and are left out with their warnings. The first steps were stopped after six on purpose, which the DFT code can call a failure.", "run_times": ["relaxations with a learned potential, and not DFT (86 atoms): 27 s on one shared H100.", "search for poses with the learned potential PET-MAD-S 1.6.0 and D3 (86 atoms): 1,418 s on 16 vCPUs (AMD EPYC).", "r²SCAN+rVV10 first steps from several poses in the DFT code, 3 runs (86 atoms): 768 to 1,451 s each on 8 vCPUs (AMD EPYC, Intel Xeon).", "r²SCAN+rVV10 relaxation, 4 runs (86 atoms): 117 to 329 s each on 8 vCPUs (AMD EPYC, Intel Xeon).", "r²SCAN+rVV10 single point, 4 runs (86 atoms): 508 to 1,161 s each on 16 vCPUs (Intel Xeon).", "rev-vdW-DF2 relaxation (86 atoms): 565 s on 8 vCPUs (AMD EPYC).", "rev-vdW-DF2 single point (86 atoms): 83 s on 16 vCPUs (AMD EPYC).", "vdW-DF2 relaxation (86 atoms): 340 s on 8 vCPUs (AMD EPYC).", "vdW-DF2 single point (86 atoms): 180 s on 16 vCPUs (AMD EPYC)."]}